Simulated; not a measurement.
{"reaction": "SnMe3(NiPr2) → SnMe3(NHiPr) + propene", "what": "Loss of an alkene from NiPr2 in (diisopropylamido)trimethyltin, in the gas", "ligands": {"Me": "methyl", "NiPr2": "diisopropylamido", "NHiPr": "isopropylamido"}, "about": "Each species is calculated as one uncharged molecule in vacuum, in its lowest form found, whatever its form in a real solid, liquid or vapour. Molecules are chosen to fill series, and some have never been made.", "series": ["Loss of an alkene from NiPr2 in MMe3(NiPr2), in the gas", "Loss of an alkene from X in SnMe3X, in the gas", "Loss of an alkene from NiPr2 in Sn(NiPr2)Z3, in the gas"], "method": {"program": "The DFT code, in Gaussian basis sets, with all electrons and scalar relativity (X2C).", "structures": "Shapes, conformers and spins were searched with the learned potential OrbMol-v2. The lowest few of each spin were then relaxed in PBE0-D3(BJ), which also gave the harmonic vibrations. That used x2c-TZVPPall on C and H, and the energies' basis on other atoms.", "energies": "Single points on those structures, each with a search for lower electronic states, in x2c-TZVPPall (quadruple zeta from K on) with added diffuse functions, and with no counterpoise correction. Open shells are unrestricted, and so is a singlet where that lowers it. Each species has the spin that is lowest in ωB97M-V, which is the main method. ωB97M(2) is a double hybrid.", "CCSD(T)": "On restricted Hartree–Fock orbitals, in x2c-TZVPPall, plus MP2's change on going to x2c-QZVPPall with added diffuse functions. Hf to Hg instead have cc-pwCVTZ-PP and cc-pwCVQZ-PP, with core potentials. The valence is correlated, with any shells just under it, and the rest is frozen. It isn't extrapolated to a complete basis.", "thermal_terms": "An ideal gas at 1 bar, of rigid rotors with PBE0-D3(BJ)'s unscaled harmonic vibrations. The entropy of modes under about 100 cm⁻¹ is damped by Grimme's formula. Only one conformer counts, so entropies and free energies of floppy molecules are rough. All the methods share these terms, and the spin–orbit shift.", "charges_and_bond_orders": "Intrinsic charges and spin populations come from the DFT code's own form of intrinsic atomic orbitals, and bond orders are Wiberg–Mayer indices in similar orbitals.", "spin_orbit_coupling": "Its shift is that of self-consistent two-component PBE0, in a triple-zeta basis with spin–orbit core potentials on heavy atoms. A light degenerate radical has its first-order lowering instead, and a free F, Cl or Br atom has its hydride's shift plus that lowering (an atom's from the DFT code's built-in PBE atom)."}, "check_against_measurements": "This kind of step is unchecked, as the check had no such case. On 16 measured enthalpies of reductive elimination (of H2, CH4, SiH4 or a halogen, mostly from groups 13 and 14), ωB97M-V is off by a mean of 11 kJ/mol (3.7%), and passes the marks that were set beforehand.", "check_of_the_search": "Of 139 random reactions that were searched again, with 2.5 times the effort and other random starts, 0 of 263 species and 2 of 32 saddles came out over 4 kJ/mol lower. The largest fall in a barrier was 41 kJ/mol (13%). The reaction enthalpies moved by a mean of 0.1 kJ/mol (0.04%). That leaves out 1 whose repeat hadn't ended.", "products_less_reactants": {"enthalpy_at_298_K_kJ_per_mol": {"ωB97M-V": 62.9, "PBE0-D3(BJ)": 70.4, "r²SCAN-D4": 60.8, "ωB97M(2)": 64.3, "CCSD(T)": 61.2}, "agreement": "The 5 values agree on its sign. They span 10 kJ/mol, or 15% of ωB97M-V's.", "its_parts_kJ_per_mol": {"ωB97M-V electronic energy": 72.7, "spin–orbit shift": 0.0, "PBE0-D3(BJ) zero-point energy": -12.7, "heating to 298 K": 3.0}, "PBE0-D3(BJ)_entropy_at_298_K_J_per_mol_K": 195, "ωB97M-V_Gibbs_energy_at_1_bar_kJ_per_mol": {"298 K": 5, "500 K": -34, "700 K": -72}, "D3(BJ)_dispersion's_part_of_PBE0's_value_kJ_per_mol": 24.1}, "barrier": {"path": "One step, in the reactant's spin, in which a hydrogen moves from the alkyl group's second carbon to the ligand's donor atom, whose bond to that group breaks. No other mechanism was searched, and one may be faster.", "search": "It's the lowest found in 32 tries with the learned potential OrbMol-v2, refined in PBE0-D3(BJ). Only the potential's own saddle, which lies close by, was followed downhill to both sides.", "check_against_measurements": "This kind of step is unchecked, as the check had no such case. A check on 9 measured activation energies (of β-hydride elimination from alkyls of B, Al and Ga, and of the decay of SiH4, Si2H6 and GeH4) missed its marks, as only 5 gave a saddle in PBE0. With ωB97M-V added for such saddles, 9 of the same cases give one, and ωB97M-V is off by a mean of 10 kJ/mol (6.3%), and most on Si2H6, whose saddle lies under its products. Its changes between like molecules are 83% off, and too few are clear for a verdict.", "from_the_separate_reactants_to_the_saddle_without_tunnelling": {"enthalpy_at_298_K_kJ_per_mol": {"ωB97M-V": 249.8, "PBE0-D3(BJ)": 243.0, "r²SCAN-D4": 239.1, "ωB97M(2)": 252.3, "CCSD(T)": 250.3}, "agreement": "The 5 values agree on its sign. They span 13 kJ/mol, or 5% of ωB97M-V's.", "its_parts_kJ_per_mol": {"ωB97M-V electronic energy": 264.8, "spin–orbit shift": -0.1, "PBE0-D3(BJ) zero-point energy": -13.6, "heating to 298 K": -1.4}, "PBE0-D3(BJ)_entropy_at_298_K_J_per_mol_K": -12, "ωB97M-V_Gibbs_energy_at_1_bar_kJ_per_mol": {"298 K": 253, "500 K": 254, "700 K": 255}, "D3(BJ)_dispersion's_part_of_PBE0's_value_kJ_per_mol": -4.5}, "saddle_in_PBE0-D3(BJ)": {"imaginary_wavenumber_cm⁻¹": 1199, "breaking": [{"bond": "C–H", "length_Å": 1.655, "order": 0.32}, {"bond": "N–C", "length_Å": 1.552, "order": 0.87}], "forming": [{"bond": "N–H", "length_Å": 1.164, "order": 0.54}], "moving_hydrogen's_intrinsic_charge_e": 0.27, "centre's_intrinsic_charge_e": 1.24, "atoms_Å": "Sn 0.000 0.000 0.000; C 1.781 -0.690 0.973; H 2.002 -1.721 0.699; H 1.667 -0.623 2.054; H 2.618 -0.060 0.669; C -0.243 2.112 0.192; H -1.304 2.354 0.200; H 0.225 2.483 1.102; H 0.229 2.585 -0.670; C -0.036 -0.484 -2.085; H 0.424 -1.450 -2.287; H 0.508 0.289 -2.630; H -1.067 -0.496 -2.438; C -0.845 -3.014 2.100; C -1.673 -2.499 0.937; C -1.250 -3.143 -0.369; N -1.676 -1.028 0.845; C -2.402 -0.318 2.019; C -3.381 0.515 1.237; C -1.461 0.357 2.997; H -0.933 -4.100 2.170; H -1.177 -2.591 3.048; H 0.212 -2.771 1.969; H -2.721 -2.772 1.119; H -0.185 -2.993 -0.564; H -1.815 -2.745 -1.212; H -1.422 -4.220 -0.321; H -2.920 -1.134 2.534; H -4.419 0.357 1.527; H -3.157 1.585 1.252; H -2.561 -0.543 0.265; H -0.999 1.241 2.555; H -2.035 0.701 3.858; H -0.670 -0.304 3.364"}}, "rates": {"method": "Transition-state theory for this one path, with no tunnelling or recrossing. It's capped where the step or its reverse would outrun the collisions of hard spheres 5 Å across. It's the forward rate alone, in the high-pressure limit, so a small molecule at a reactor's pressure can be far slower, and a surface far faster. The rates aren't checked against measurements, and an error of 10 kJ/mol changes one 8-fold at 300 °C. The methods share their entropies, whose error can be tenfold too, and isn't in the spread.", "200 °C": {"log10_of_the_rate_per_s": {"ωB97M-V": -15.1, "PBE0-D3(BJ)": -14.3, "r²SCAN-D4": -13.9, "ωB97M(2)": -15.3, "CCSD(T)": -15.1}, "spread_across_methods_in_powers_of_ten": 1.5, "in_ωB97M-V": {"set_by": "the saddle", "ΔH_kJ_per_mol": 250, "log10_of_the_prefactor_of_exp(−ΔH/RT)_per_s": 12.5}}, "300 °C": {"log10_of_the_rate_per_s": {"ωB97M-V": -10.1, "PBE0-D3(BJ)": -9.5, "r²SCAN-D4": -9.2, "ωB97M(2)": -10.4, "CCSD(T)": -10.2}, "spread_across_methods_in_powers_of_ten": 1.2, "in_ωB97M-V": {"set_by": "the saddle", "ΔH_kJ_per_mol": 249, "log10_of_the_prefactor_of_exp(−ΔH/RT)_per_s": 12.6}}, "400 °C": {"log10_of_the_rate_per_s": {"ωB97M-V": -6.6, "PBE0-D3(BJ)": -6.1, "r²SCAN-D4": -5.8, "ωB97M(2)": -6.8, "CCSD(T)": -6.7}, "spread_across_methods_in_powers_of_ten": 1.0, "in_ωB97M-V": {"set_by": "the saddle", "ΔH_kJ_per_mol": 249, "log10_of_the_prefactor_of_exp(−ΔH/RT)_per_s": 12.7}}}, "species": [{"species": "SnMe3(NiPr2)", "name": "(diisopropylamido)trimethyltin", "formula": "C9H23NSn", "spin": "singlet", "starts_relaxed": {"by the learned potential": 32, "by DFT, until clearly higher": 2}, "in_PBE0-D3(BJ)": {"bonds_to_the_centre": [{"ligand": "Me", "count": 3, "distances_Å": {"Sn–C": 2.153}, "bond_order": 0.84, "relaxed_force_constant_N_per_m": 205, "ligand's_intrinsic_charge_e": -0.3}, {"ligand": "NiPr2", "count": 1, "distances_Å": {"Sn–N": 2.041}, "bond_order": 0.8, "relaxed_force_constant_N_per_m": 257, "ligand's_intrinsic_charge_e": -0.37}], "angles_degrees": {"C–Sn–C": [110, 111], "C–Sn–N": [105, 110, 112]}, "centre's_charge_e": {"intrinsic": 1.25, "Bader": 1.75}, "dipole_moment_D": 0.48, "highest_filled_level_eV": -5.54, "orbital_gap_eV": 5.19, "zero_point_energy_kJ_per_mol": 793.7, "entropy_at_298_K_J_per_mol_K": 570, "strongest_harmonic_infrared_bands_[cm⁻¹,km/mol]": [[777, 170], [1228, 142], [3042, 89], [3117, 112], [3130, 78]], "atoms_Å": "Sn 0.000 0.000 0.000; C 2.019 -0.138 0.735; H 2.329 -1.183 0.768; H 2.083 0.278 1.740; H 2.701 0.408 0.082; C -0.634 2.048 -0.034; H -1.657 2.116 -0.401; H -0.584 2.491 0.960; H 0.017 2.615 -0.701; C -0.118 -0.863 -1.959; H 0.442 -1.796 -2.009; H 0.299 -0.171 -2.692; H -1.159 -1.060 -2.214; C -2.704 -3.120 0.873; C -1.290 -2.545 0.908; C -0.409 -3.324 1.885; N -1.290 -1.107 1.131; C -1.789 -0.647 2.417; C -2.965 0.310 2.251; C -0.709 -0.025 3.297; H -2.685 -4.184 0.623; H -3.306 -2.597 0.130; H -3.201 -3.022 1.842; H -0.871 -2.703 -0.092; H -0.778 -3.234 2.910; H 0.616 -2.950 1.864; H -0.391 -4.388 1.636; H -2.165 -1.524 2.956; H -3.374 0.611 3.219; H -2.654 1.214 1.723; H -3.756 -0.161 1.667; H -0.310 0.886 2.840; H -1.106 0.255 4.276; H 0.120 -0.719 3.445"}}, {"species": "SnMe3(NHiPr)", "name": "(isopropylamido)trimethyltin", "formula": "C6H17NSn", "spin": "singlet", "starts_relaxed": {"by the learned potential": 32, "by DFT, until clearly higher": 3}, "in_PBE0-D3(BJ)": {"bonds_to_the_centre": [{"ligand": "Me", "count": 3, "distances_Å": {"Sn–C": 2.143}, "bond_order": 0.88, "relaxed_force_constant_N_per_m": 215, "ligand's_intrinsic_charge_e": -0.29}, {"ligand": "NHiPr", "count": 1, "distances_Å": {"Sn–N": 2.046}, "bond_order": 0.81, "relaxed_force_constant_N_per_m": 249, "ligand's_intrinsic_charge_e": -0.39}], "angles_degrees": {"C–Sn–C": [111, 112], "C–Sn–N": [104, 108, 110]}, "centre's_charge_e": {"intrinsic": 1.27, "Bader": 1.74}, "dipole_moment_D": 0.94, "highest_filled_level_eV": -6.11, "orbital_gap_eV": 5.72, "zero_point_energy_kJ_per_mol": 571.7, "entropy_at_298_K_J_per_mol_K": 500, "strongest_harmonic_infrared_bands_[cm⁻¹,km/mol]": [[536, 53], [547, 53], [775, 133], [2922, 64], [3110, 70]], "atoms_Å": "Sn 0.000 0.000 0.000; C -0.795 0.583 -1.902; H -1.881 0.491 -1.905; H -0.390 -0.058 -2.685; H -0.534 1.618 -2.123; C -0.603 1.344 1.566; H -0.326 2.367 1.310; H -0.118 1.076 2.505; H -1.683 1.298 1.708; C -0.535 -2.019 0.476; H -0.265 -2.254 1.505; H -1.607 -2.170 0.350; H 0.000 -2.696 -0.190; C 4.367 0.252 0.384; C 2.928 0.255 0.874; C 2.709 -0.847 1.896; N 2.029 0.070 -0.254; H 5.065 0.406 1.210; H 4.531 1.047 -0.347; H 4.596 -0.702 -0.096; H 2.757 1.217 1.388; H 1.695 -0.824 2.304; H 2.863 -1.824 1.432; H 3.399 -0.742 2.735; H 2.279 0.699 -1.007"}}, {"species": "propene", "name": "propene", "formula": "C3H6", "smiles": "C=CC", "spin": "singlet"}], "run_times": ["search over shapes, conformers and spins, with the learned potential OrbMol-v2, 3 runs (9 to 34 atoms): 18 to 501 s each on 4 vCPUs (AMD EPYC).", "PBE0-D3(BJ) relaxations and vibrations, in the DFT code (34 atoms): 392 s on 16 vCPUs (AMD EPYC).", "single points in four functionals, with PBE0's charges and bond orders, in the DFT code, 2 runs (34 atoms): 240 to 253 s each on 16 vCPUs (AMD EPYC, Intel Xeon).", "PBE0-D3(BJ) relaxations and vibrations, in the DFT code (25 atoms): 398 s on 8 vCPUs (AMD EPYC).", "single points in four functionals, with PBE0's charges and bond orders, in the DFT code (25 atoms): 183 s on 8 vCPUs (AMD EPYC).", "PBE0-D3(BJ) relaxations and vibrations, in the DFT code (9 atoms): 12 s on 4 vCPUs (AMD EPYC).", "single points in four functionals, with PBE0's charges and bond orders, in the DFT code (9 atoms): 27 s on 4 vCPUs (AMD EPYC).", "PBE0 single points without and with spin–orbit coupling, in the DFT code, 2 runs (34 atoms): 26 to 32 s each on 16 vCPUs (AMD EPYC).", "CCSD(T) in a triple-zeta basis, and MP2 in a quadruple-zeta one, in the DFT code, 2 runs (34 atoms): 70 to 73 s each on one H200.", "PBE0 single points without and with spin–orbit coupling, in the DFT code (25 atoms): 18 s on 8 vCPUs (AMD EPYC).", "CCSD(T) in a triple-zeta basis, and MP2 in a quadruple-zeta one, in the DFT code (25 atoms): 886 s on 32 vCPUs (AMD EPYC).", "PBE0 single points without and with spin–orbit coupling, in the DFT code (9 atoms): 4 s on 4 vCPUs (AMD EPYC).", "CCSD(T) in a triple-zeta basis, and MP2 in a quadruple-zeta one, in the DFT code (9 atoms): 7 s on 8 vCPUs (AMD EPYC).", "search for the saddle point, with the learned potential OrbMol-v2 (34 atoms): 1,482 s on 4 vCPUs (AMD EPYC).", "PBE0-D3(BJ) saddle search and vibrations, in the DFT code (34 atoms): 216 s on 16 vCPUs (AMD EPYC)."]}